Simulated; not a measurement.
{"material": "amorphous W₅₈Cu₂₅Fe₁₇", "nominal_atomic_percent": {"Cu": 25.0, "Fe": 17.0, "W": 58.0}, "how_its_cells_were_made": "The learned potential PET-OMat-S 1.0 cooled 6 melts of about 100 atoms (starting temperature 2300 to 2600 K) at 19 to 60 K/ps, with its pressure corrected to DFT's, to 45% of their starting temperature, and then to 300 K in a few ps. VASP, in r²SCAN at one k-point, with collinear spin from a ferromagnetic start, then relaxed each glass's atoms and volume at 0 K. So fast a quench leaves more disorder than a real glass has, and the composition may really crystallise or unmix.", "cell": "Number 3 of 4. One cell's values scatter about the glass's.", "atoms_in_the_cell": {"Cu": 24, "Fe": 17, "W": 57}, "structure": {"method": "A learned potential's quench, relaxed in r²SCAN by VASP.", "cubic_cell_side_angstrom": 11.226, "positions_angstrom": {"Cu": [[4.38, 5.85, 1.94], [7.73, 4.37, 7.05], [5.22, 1.79, 4.4], [2.42, 8.69, 2.03], [7.61, 2.78, 1.9], [3.92, 10.77, 5.11], [8.33, 6.84, 8.58], [4.6, 8.04, 0.9], [3.14, 3.98, 4.0], [2.64, 1.69, 5.03], [8.88, 0.71, 5.14], [6.45, 2.83, 10.82], [5.74, 10.7, 6.75], [8.02, 10.12, 6.28], [0.16, 1.02, 5.28], [0.31, 5.23, 10.49], [2.27, 6.54, 3.1], [10.17, 1.47, 1.19], [9.61, 4.78, 8.61], [2.47, 4.58, 10.14], [8.15, 0.64, 2.81], [7.29, 4.9, 9.62], [10.52, 7.1, 9.34], [4.22, 1.46, 6.81]], "Fe": [[8.6, 7.63, 6.24], [8.85, 3.39, 11.07], [4.14, 10.4, 1.8], [6.89, 5.02, 0.99], [2.17, 7.92, 7.39], [9.46, 9.07, 8.03], [3.06, 3.66, 6.55], [2.44, 6.76, 0.45], [0.12, 6.39, 1.66], [0.4, 4.84, 3.54], [5.79, 4.26, 3.11], [6.43, 7.01, 2.58], [0.79, 3.42, 5.33], [6.49, 8.34, 5.31], [1.77, 6.94, 9.43], [5.84, 0.96, 1.74], [10.55, 0.03, 3.32]], "W": [[3.27, 2.49, 9.1], [8.86, 5.04, 2.78], [1.44, 0.38, 9.54], [4.28, 8.45, 6.46], [10.74, 3.91, 1.3], [3.5, 1.65, 2.45], [11.06, 7.15, 6.9], [8.28, 2.36, 8.88], [2.15, 4.47, 1.6], [4.51, 8.57, 3.59], [3.79, 0.71, 11.11], [1.97, 8.43, 4.83], [10.4, 7.01, 4.24], [9.84, 2.71, 6.73], [0.15, 8.38, 0.13], [1.74, 10.58, 6.65], [6.24, 10.59, 4.07], [2.68, 9.38, 10.81], [4.54, 6.27, 4.79], [1.61, 2.34, 0.25], [1.22, 11.02, 1.13], [7.73, 0.53, 0.05], [6.78, 9.55, 1.69], [1.71, 5.83, 5.54], [0.84, 4.6, 7.8], [7.65, 3.19, 4.61], [9.53, 10.19, 1.39], [10.69, 9.65, 5.59], [5.65, 9.96, 10.56], [1.05, 2.16, 2.96], [10.26, 0.32, 7.61], [9.91, 2.66, 3.68], [5.56, 1.09, 9.03], [8.87, 7.53, 1.86], [10.96, 2.65, 9.59], [4.26, 7.85, 9.32], [5.42, 4.0, 5.73], [8.59, 9.23, 3.88], [6.72, 7.27, 10.8], [1.79, 10.81, 3.73], [4.33, 3.4, 0.75], [1.31, 1.98, 7.36], [6.01, 6.35, 7.42], [10.17, 0.02, 10.22], [6.62, 8.73, 8.18], [9.17, 5.95, 11.14], [4.79, 5.5, 10.38], [8.59, 8.92, 10.43], [7.31, 5.96, 4.8], [0.07, 8.89, 2.84], [3.74, 10.42, 8.4], [5.48, 3.69, 8.35], [7.76, 10.99, 8.7], [9.88, 4.98, 5.6], [6.92, 1.76, 6.73], [0.64, 9.3, 8.73], [3.47, 5.7, 7.77]]}}, "density": {"method": "The volume that VASP's r²SCAN gave after the learned potential's quench.", "known_error": "Against 31 measured amorphous metals it was 3% high on average, and its root-mean-square error in a change was 9%.", "g_per_cm3": 15.2}}